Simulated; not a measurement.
{"material": "Pt(111) on HfO₂(100) (polar orthorhombic hafnia structure)", "family": "metal films on oxides and halides", "design": {"metal": "Pt(111)", "substrate": "o-HfO2(100)"}, "interface": "Pt(111) on HfO₂(100) (polar orthorhombic hafnia structure)", "metal_structure": "fcc", "model": "A clean film on a clean face, at 0 K. It is strained to a common cell with at least six of its atoms to a layer, and never to a smaller one or a multiple of that, even where the two lattices match, so it usually meets the face at many different sites. The work of adhesion is the work to part them, or twice the metal's surface energy if that is less. The contact angle follows from it by the Young–Dupré equation.", "method": "r²SCAN+rVV10 with PAW at 450 eV, in the DFT code. The learned potential PET-MAD searched for the face's reconstruction and the film's placing, and DFT relaxed the lowest that it found, with the ceramic's lower half held and the film's outer layers rigid. There is no dipole correction. Each material's crystal and surface energy, and an insulator's band edges, were calculated once beforehand, and aren't among this design's timed runs.", "check_against_measurements": {"summary": "The work of adhesion was compared with published wetting, mostly read at second hand (Harding 1970, Ogino 1973, Li 1992, Gladkikh 2015, and others). Nearly all is of liquid drops, whose works were divided by 0.78, the median ratio of the liquids' measured tensions to the calculated surface energies. On 46 pairs, changes were 0.73 J/m² off, against 0.84 for predicting none, but changes of substrate alone were no better than predicting none, and Fe, Co and Ni on silica came out about 1 J/m² too low. So the least change is supported only for a change of metal. A single contact angle, fitted to all pairs, does better, at 0.60. Pairs that reacted in the laboratory were left out, though some are allowed here, such as Ti on MgO. The angle was not scored, and the height and the barrier are unchecked. Three pairs that were found later, on Y₂O₃ and BaTiO₃, were missed by 0.4 to 0.6 J/m², and leave those figures nearly as they are. Only 16 of the listed crystals were compared, so the rest are unchecked, as are films of Sb, Bi and compounds.", "properties": {"work of adhesion": {"bar": "missed, with an error in a change of 0.73 J/m² where at most 0.45 was allowed, and 73% of signs right where 80% were needed", "least_change_taken_as_resolved": "0.8 J/m²"}}, "failed": {"a work of adhesion's change between two substrates": "an error in a change of 0.68 J/m², against a bar of 0.45 and 0.60 for predicting no change"}}, "known_limit": "The work to part is the strained film's, while the metal's surface energy is the unstrained one. The contact angle, the cap on the work of adhesion and any interface energy therefore mix the two, and may be biased where the strain changes the film's area by over 5%, as it does in this cell. The size of that bias wasn't calculated.", "work_of_adhesion_J_per_m2": 1.42, "work_to_part_J_per_m2": 1.42, "work_to_part_before_sides_relax_J_per_m2": 1.89, "work_to_part_by_PET_MAD_J_per_m2": 0.94, "contact_angle_degrees": 109, "metal_surface_energy_J_per_m2": 2.1, "ceramic_surface_energy_mean_of_both_faces_J_per_m2": 1.98, "first_layer_above_highest_ceramic_atom_angstrom": 1.79, "first_layer_to_nearest_ceramic_atom": {"Pt–O": {"least_angstrom": 2.0, "mean_angstrom": 2.49}, "Pt–Hf": {"least_angstrom": 2.8, "mean_angstrom": 3.15}}, "in_the_top_angstrom_of_a_cell_of_the_bare_face": "2 O and 1 Hf", "area_angstrom2": 101.3, "film_principal_strains": [0.0437, 0.0385], "angle_as_laid_between_film_shortest_in_plane_bond_and_face_shortest_repeat_degrees": 0.0, "k_mesh": [5, 2, 1], "electron_barrier_with_HSE06_edges_eV": 2.53, "ceramic_HSE06_gap_on_its_mesh_eV": 6.14, "barrier_range_over_the_middle_atoms_eV": 0.33, "barrier_definition": "The bulk's HSE06 conduction edge, lined up on the electrostatic potential at the slab's middle atoms, less the slab's r²SCAN+rVV10 Fermi level. The range is the span of those atoms' line-ups. That span is between single sites of a thin, relaxed slab, and isn't the mean's error. In 173 test designs the innermost atoms alone moved the mean by at most about 0.25 eV.", "bulk_HSE06_and_r2SCAN_edges_seconds_on_16_CPUs": 103, "crystals": ["HfO₂ is indexed in Pca21, with a = 5.230 Å, b = 5.018 Å, c = 5.045 Å, as DFT relaxed it. It started from the Materials Project's entry mp-685097, which PET-MAD relaxed first."], "structure_relaxed_by_PET_MAD": {"cell_angstrom": [[5.018, 0.0, 0.0], [0.0, 20.179, 0.0], [0.0, 0.0, 29.488]], "elements": ["O", "O", "O", "O", "O", "O", "O", "O", "Hf", "Hf", "Hf", "Hf", "Hf", "Hf", "Hf", "Hf", "O", "O", "O", "O", "O", "O", "O", "O", "O", "O", "O", "O", "O", "O", "O", "O", "Hf", "Hf", "Hf", "Hf", "Hf", "Hf", "Hf", "Hf", "O", "O", "O", "O", "O", "O", "O", "O", "O", "O", "O", "O", "O", "O", "O", "O", "Hf", "Hf", "Hf", "Hf", "Hf", "Hf", "Hf", "Hf", "O", "O", "O", "O", "O", "O", "O", "O", "O", "O", "O", "O", "O", "O", "O", "O", "Hf", "Hf", "Hf", "Hf", "Hf", "Hf", "Hf", "Hf", "O", "O", "O", "O", "O", "O", "O", "O", "Pt", "Pt", "Pt", "Pt", "Pt", "Pt", "Pt", "Pt", "Pt", "Pt", "Pt", "Pt", "Pt", "Pt", "Pt", "Pt", "Pt", "Pt", "Pt", "Pt", "Pt", "Pt", "Pt", "Pt", "Pt", "Pt", "Pt", "Pt", "Pt", "Pt", "Pt", "Pt", "Pt", "Pt", "Pt", "Pt", "Pt", "Pt", "Pt", "Pt", "Pt", "Pt", "Pt", "Pt", "Pt", "Pt", "Pt", "Pt", "Pt", "Pt", "Pt", "Pt", "Pt", "Pt", "Pt", "Pt"], "positions_angstrom": [[0.029, 1.264, 5.5], [0.029, 6.309, 5.5], [0.029, 11.354, 5.5], [0.029, 16.399, 5.5], [2.472, 3.974, 5.725], [2.472, 9.019, 5.725], [2.472, 14.064, 5.725], [2.472, 19.108, 5.725], [1.206, 2.541, 6.446], [1.206, 7.586, 6.446], [1.206, 12.631, 6.446], [1.206, 17.676, 6.446], [3.811, 5.145, 6.627], [3.811, 10.19, 6.627], [3.811, 15.234, 6.627], [3.811, 0.1, 6.627], [2.745, 1.667, 7.285], [2.745, 6.712, 7.285], [2.745, 11.757, 7.285], [2.745, 16.802, 7.285], [0.121, 3.818, 7.59], [0.121, 8.863, 7.59], [0.121, 13.908, 7.59], [0.121, 18.953, 7.59], [0.131, 1.307, 8.073], [0.131, 6.352, 8.073], [0.131, 11.396, 8.073], [0.131, 16.441, 8.073], [2.789, 4.288, 8.456], [2.789, 9.333, 8.456], [2.789, 14.378, 8.456], [2.789, 19.423, 8.456], [3.814, 2.564, 9.026], [3.814, 7.609, 9.026], [3.814, 12.653, 9.026], [3.814, 17.698, 9.026], [1.154, 5.08, 9.335], [1.154, 10.125, 9.335], [1.154, 15.17, 9.335], [1.154, 0.035, 9.335], [2.147, 1.83, 9.875], [2.147, 6.874, 9.875], [2.147, 11.919, 9.875], [2.147, 16.964, 9.875], [4.814, 3.781, 10.414], [4.814, 8.826, 10.414], [4.814, 13.871, 10.414], [4.814, 18.916, 10.414], [4.814, 1.258, 10.576], [4.814, 6.303, 10.576], [4.814, 11.348, 10.576], [4.814, 16.393, 10.576], [2.157, 4.328, 11.136], [2.172, 9.36, 11.091], [2.16, 14.392, 11.1], [2.159, 19.458, 11.136], [1.142, 2.562, 11.636], [1.173, 7.58, 11.622], [1.167, 12.628, 11.628], [1.124, 17.696, 11.624], [3.838, 5.063, 11.97], [3.834, 10.097, 11.94], [3.829, 15.141, 11.93], [3.816, 0.06, 11.973], [2.781, 1.802, 12.562], [2.815, 6.814, 12.545], [2.777, 11.814, 12.578], [2.717, 16.835, 12.57], [0.072, 3.743, 12.93], [0.163, 8.837, 12.927], [0.114, 13.865, 12.932], [0.066, 18.916, 12.942], [0.082, 1.201, 13.456], [0.154, 6.274, 13.4], [0.146, 11.362, 13.395], [0.086, 16.377, 13.314], [2.786, 4.336, 13.837], [2.807, 9.269, 13.67], [2.738, 14.255, 13.704], [2.732, 19.398, 13.797], [3.77, 2.597, 14.307], [3.832, 7.624, 14.27], [3.812, 12.67, 14.317], [3.735, 17.716, 14.247], [1.222, 5.135, 14.749], [1.248, 10.088, 14.531], [1.19, 15.167, 14.503], [1.121, -0.046, 14.721], [2.328, 1.553, 15.241], [2.257, 6.877, 15.24], [2.508, 11.499, 15.296], [2.481, 16.528, 15.266], [0.177, 3.533, 15.396], [-0.011, 8.835, 15.412], [-0.007, 13.902, 15.457], [0.255, 18.371, 15.366], [7.418, 16.309, 17.358], [4.897, 14.856, 17.362], [7.517, 19.213, 17.38], [4.957, 17.834, 17.341], [7.508, 22.003, 17.316], [5.01, 20.654, 17.294], [7.439, 24.873, 17.38], [4.932, 23.489, 17.399], [7.489, 27.646, 17.279], [4.971, 26.298, 17.287], [7.379, 30.727, 17.278], [4.876, 29.222, 17.427], [7.459, 33.612, 17.499], [4.912, 32.068, 17.453], [4.203, 16.322, 19.472], [6.666, 14.915, 19.574], [4.155, 19.196, 19.59], [6.678, 17.747, 19.577], [4.125, 22.074, 19.544], [6.639, 20.618, 19.58], [4.146, 24.924, 19.582], [6.665, 23.448, 19.566], [4.113, 27.772, 19.555], [6.616, 26.361, 19.585], [4.146, 30.626, 19.579], [6.719, 29.24, 19.455], [4.145, 33.583, 19.619], [6.637, 32.11, 19.609], [5.824, 16.283, 21.722], [3.315, 14.842, 21.722], [5.824, 19.166, 21.722], [3.315, 17.724, 21.722], [5.824, 22.049, 21.722], [3.315, 20.607, 21.722], [5.824, 24.932, 21.722], [3.315, 23.49, 21.722], [5.824, 27.814, 21.722], [3.315, 26.373, 21.722], [5.824, 30.697, 21.722], [3.315, 29.256, 21.722], [5.824, 33.58, 21.722], [3.315, 32.138, 21.722], [7.497, 16.283, 23.988], [4.988, 14.842, 23.988], [7.497, 19.166, 23.988], [4.988, 17.724, 23.988], [7.497, 22.049, 23.988], [4.988, 20.607, 23.988], [7.497, 24.932, 23.988], [4.988, 23.49, 23.988], [7.497, 27.814, 23.988], [4.988, 26.373, 23.988], [7.497, 30.697, 23.988], [4.988, 29.256, 23.988], [7.497, 33.58, 23.988], [4.988, 32.138, 23.988]]}, "structure_relaxed_by_DFT": {"cell_angstrom": [[5.018, 0.0, 0.0], [0.0, 20.179, 0.0], [0.0, 0.0, 29.488]], "elements": ["O", "O", "O", "O", "O", "O", "O", "O", "Hf", "Hf", "Hf", "Hf", "Hf", "Hf", "Hf", "Hf", "O", "O", "O", "O", "O", "O", "O", "O", "O", "O", "O", "O", "O", "O", "O", "O", "Hf", "Hf", "Hf", "Hf", "Hf", "Hf", "Hf", "Hf", "O", "O", "O", "O", "O", "O", "O", "O", "O", "O", "O", "O", "O", "O", "O", "O", "Hf", "Hf", "Hf", "Hf", "Hf", "Hf", "Hf", "Hf", "O", "O", "O", "O", "O", "O", "O", "O", "O", "O", "O", "O", "O", "O", "O", "O", "Hf", "Hf", "Hf", "Hf", "Hf", "Hf", "Hf", "Hf", "O", "O", "O", "O", "O", "O", "O", "O", "Pt", "Pt", "Pt", "Pt", "Pt", "Pt", "Pt", "Pt", "Pt", "Pt", "Pt", "Pt", "Pt", "Pt", "Pt", "Pt", "Pt", "Pt", "Pt", "Pt", "Pt", "Pt", "Pt", "Pt", "Pt", "Pt", "Pt", "Pt", "Pt", "Pt", "Pt", "Pt", "Pt", "Pt", "Pt", "Pt", "Pt", "Pt", "Pt", "Pt", "Pt", "Pt", "Pt", "Pt", "Pt", "Pt", "Pt", "Pt", "Pt", "Pt", "Pt", "Pt", "Pt", "Pt", "Pt", "Pt"], "positions_angstrom": [[0.029, 1.264, 5.5], [0.029, 6.309, 5.5], [0.029, 11.354, 5.5], [0.029, 16.399, 5.5], [2.472, 3.974, 5.725], [2.472, 9.019, 5.725], [2.472, 14.064, 5.725], [2.472, 19.108, 5.725], [1.206, 2.541, 6.446], [1.206, 7.586, 6.446], [1.206, 12.631, 6.446], [1.206, 17.676, 6.446], [3.811, 5.145, 6.627], [3.811, 10.19, 6.627], [3.811, 15.234, 6.627], [3.811, 0.1, 6.627], [2.745, 1.667, 7.285], [2.745, 6.712, 7.285], [2.745, 11.757, 7.285], [2.745, 16.802, 7.285], [0.121, 3.818, 7.59], [0.121, 8.863, 7.59], [0.121, 13.908, 7.59], [0.121, 18.953, 7.59], [0.131, 1.307, 8.073], [0.131, 6.352, 8.073], [0.131, 11.396, 8.073], [0.131, 16.441, 8.073], [2.789, 4.288, 8.456], [2.789, 9.333, 8.456], [2.789, 14.378, 8.456], [2.789, 19.423, 8.456], [3.814, 2.564, 9.026], [3.814, 7.609, 9.026], [3.814, 12.653, 9.026], [3.814, 17.698, 9.026], [1.154, 5.08, 9.335], [1.154, 10.125, 9.335], [1.154, 15.17, 9.335], [1.154, 0.035, 9.335], [2.147, 1.83, 9.875], [2.147, 6.874, 9.875], [2.147, 11.919, 9.875], [2.147, 16.964, 9.875], [4.814, 3.781, 10.414], [4.814, 8.826, 10.414], [4.814, 13.871, 10.414], [4.814, 18.916, 10.414], [4.814, 1.258, 10.576], [4.814, 6.303, 10.576], [4.814, 11.348, 10.576], [4.814, 16.393, 10.576], [2.151, 4.345, 11.118], [2.164, 9.379, 11.08], [2.154, 14.414, 11.102], [2.153, 19.47, 11.116], [1.136, 2.555, 11.65], [1.172, 7.572, 11.642], [1.161, 12.621, 11.645], [1.124, 17.692, 11.643], [3.831, 5.076, 11.967], [3.833, 10.096, 11.951], [3.826, 15.149, 11.955], [3.813, 0.059, 11.972], [2.818, 1.842, 12.512], [2.852, 6.856, 12.509], [2.793, 11.841, 12.554], [2.76, 16.889, 12.539], [0.111, 3.789, 12.908], [0.188, 8.852, 12.909], [0.138, 13.887, 12.935], [0.093, 18.941, 12.92], [0.118, 1.238, 13.393], [0.179, 6.3, 13.339], [0.15, 11.378, 13.361], [0.097, 16.381, 13.329], [2.826, 4.372, 13.816], [2.844, 9.291, 13.664], [2.778, 14.282, 13.725], [2.773, 19.433, 13.766], [3.795, 2.62, 14.275], [3.867, 7.623, 14.281], [3.828, 12.67, 14.343], [3.744, 17.743, 14.267], [1.226, 5.153, 14.715], [1.275, 10.115, 14.5], [1.178, 15.129, 14.523], [1.139, -0.024, 14.69], [2.325, 1.602, 15.157], [2.196, 6.96, 15.127], [2.44, 11.58, 15.248], [2.469, 16.526, 15.198], [0.205, 3.534, 15.34], [-0.041, 8.922, 15.356], [0.113, 13.751, 15.485], [0.317, 18.368, 15.291], [7.42, 16.396, 17.269], [4.9, 15.043, 17.249], [7.542, 19.266, 17.273], [4.978, 17.922, 17.259], [7.536, 22.037, 17.227], [5.037, 20.712, 17.196], [7.443, 24.906, 17.302], [4.935, 23.52, 17.324], [7.487, 27.638, 17.183], [4.956, 26.329, 17.146], [7.297, 30.63, 17.215], [4.825, 29.193, 17.345], [7.586, 33.683, 17.433], [4.85, 32.012, 17.372], [4.168, 16.395, 19.392], [6.674, 14.955, 19.466], [4.156, 19.246, 19.479], [6.652, 17.792, 19.473], [4.116, 22.106, 19.451], [6.645, 20.66, 19.47], [4.138, 24.962, 19.471], [6.646, 23.479, 19.465], [4.065, 27.795, 19.45], [6.595, 26.398, 19.469], [4.088, 30.655, 19.484], [6.638, 29.254, 19.392], [4.245, 33.643, 19.488], [6.665, 32.172, 19.46], [5.811, 16.322, 21.584], [3.302, 14.88, 21.584], [5.811, 19.204, 21.584], [3.302, 17.763, 21.584], [5.811, 22.087, 21.584], [3.302, 20.646, 21.584], [5.811, 24.97, 21.584], [3.302, 23.528, 21.584], [5.811, 27.853, 21.584], [3.302, 26.411, 21.584], [5.811, 30.735, 21.584], [3.302, 29.294, 21.584], [5.811, 33.618, 21.584], [3.302, 32.177, 21.584], [7.484, 16.321, 23.85], [4.975, 14.88, 23.85], [7.484, 19.204, 23.85], [4.975, 17.763, 23.85], [7.484, 22.087, 23.85], [4.975, 20.646, 23.85], [7.484, 24.97, 23.85], [4.975, 23.528, 23.85], [7.484, 27.852, 23.85], [4.975, 26.411, 23.85], [7.484, 30.735, 23.85], [4.975, 29.294, 23.85], [7.484, 33.618, 23.85], [4.975, 32.177, 23.85]]}, "run_times": ["search of a film's placings with PET-MAD (152 atoms): 122 s on 16 vCPUs (AMD EPYC).", "r²SCAN+rVV10 relaxation of a slab, 5 runs (56 to 152 atoms): 60 to 1,480 s each on 16 vCPUs (AMD EPYC, Intel Xeon).", "r²SCAN+rVV10 levels of a slab (152 atoms): 201 s on 16 vCPUs (AMD EPYC)."]}